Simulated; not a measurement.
{"fragment": "cyclo[C(CH2)CHCHCHCH]", "formula": "C6H6", "face": "Pt(111)", "about": "Part of a network of reactions for the thermal atomic layer deposition of Pt on itself. The slab was cut from the crystal at rev-vdW-DF2's lattice (a = 3.954 Å), and is 6.8 Å thick, with its lowest 50% of atoms held. In rev-vdW-DF2's tests of this slab with Cl, CO and an adatom, a finer k-mesh than the energies' moved an energy of adsorption by up to 0.02 eV (1.5%), a wider cell (where the site was the same) by 0.03 eV (1.7%), and more held layers by 0.04 eV (2.7%), where the percentages are of those energies' mean size.", "method": "Plane-wave PAW DFT. rev-vdW-DF2 made the structures and vibrations, from starts that learned potentials proposed, and r²SCAN+rVV10, optB88-vdW and RPBE are single points on those structures. optB88-vdW is close kin to rev-vdW-DF2, so their agreement shows little, and RPBE has no dispersion, so it binds large fragments too weakly. A star marks what is adsorbed. Each fragment is alone in its cell on a clean face, where a film that grows is crowded and rough. Energies are electronic, with no zero-point energy unless they say so. The slab is Pt76, with its lowest 38 atoms held, in a cell of 1.29 nm² by 22.5 Å, with a dipole correction. Its k-mesh is 2×2 shifted for structures and 3×3 shifted for energies, which are extrapolated from a Gaussian smearing of 0.2 eV. Each energy had a search for lower electronic states. rev-vdW-DF2's also tested for a magnet, and the other methods have spin only where it found one. Free molecules and solids were relaxed in rev-vdW-DF2 too, in cells and meshes of their own, and each method has one cutoff for them and the slab. Atoms count as bonded within 1.22 times the sum of their covalent radii plus 0.1 Å, and hollows of different stacking aren't told apart. Wavenumbers are with the slab held still, so by the reduced mass the stretch of a bond to one of its atoms is too low, by up to about half where that atom is much the lighter.", "search": "The learned potential PET-MAD relaxed 112 starts, which were made by docking it at random sites. It then tried 96 changes to the lowest. Another learned potential relaxed 144 more starts. DFT relaxed 3 of the proposed structures.", "known_errors": ["Against 9 binding energies of H, O and small molecules on Ru, Rh and Ir, derived from measurements, the mean absolute error was 0.33 eV (29% of the mean size) in rev-vdW-DF2, 0.49 (43%) in r²SCAN+rVV10, 0.33 (29%) in optB88-vdW and 0.29 (25%) in RPBE. In rev-vdW-DF2, all of them were too strong. RPBE's error is mostly that of NH₃ and two alkanes, which it binds too weakly or not at all. In rev-vdW-DF2, 7 differences between them of over 0.2 eV (0.61 on average) were 25% off, and 100% had the right sign. So rev-vdW-DF2 missed our pass mark (0.2 eV and 25%, with differences under 50% off and 85% right in sign). Trends between faces are barely tested. No measured case had a halogen, a precursor or a large ligand, or was on Mo or a compound.", "A random 75 early fragments were searched again, about three times as hard and from another seed. In rev-vdW-DF2 that found a state over 0.1 eV lower (3% of a mean formation energy) in 6 of them, by at most 0.8 eV. The larger ones among them had had about 50 to 65 starts on PET-MAD, where later ones have 112."], "first_starts_that_became_something_else_on_PET-MAD": {"cyclo[C(CH2)CCHCHCH]* + H*": 9, "cyclo[C(CH2)CHCCHCH]* + H*": 5}, "adsorption_energy_eV": {"reaction": "cyclo[C(CH2)CHCHCHCH](g) → cyclo[C(CH2)CHCHCHCH]*", "rev-vdW-DF2": -3.35, "r²SCAN+rVV10": -3.96, "optB88-vdW": -3.15, "RPBE": -1.54, "range": "2.42 eV, 81% of their mean size (0.81 eV without RPBE)", "signs": "agree"}, "formation_energy_eV": {"reaction": "6 CH4(g) → cyclo[C(CH2)CHCHCHCH]* + 9 H2(g)", "rev-vdW-DF2": 4.49, "r²SCAN+rVV10": 4.87, "optB88-vdW": 4.61, "RPBE": 6.9, "range": "2.41 eV, 46% of their mean size (0.38 eV without RPBE)", "signs": "agree"}, "desorption": {"about": "Whole, by detailed balance with an ideal gas, assuming that every collision sticks with no barrier, on 15 sites a nm². It may react sooner. The adsorbate's atoms vibrate harmonically on a rigid slab, with imaginary modes and those under 50 cm⁻¹ raised to that, which understates the entropy of what is loosely bound.", "°C": [200, 300, 400], "rev-vdW-DF2_zero_point_change_on_adsorbing_eV": 0.04, "free_energy_of_adsorption_at_10_Pa_eV": {"rev-vdW-DF2": [-1.9, -1.6, -1.31], "r²SCAN+rVV10": [-2.51, -2.21, -1.91], "optB88-vdW": [-1.7, -1.4, -1.11], "RPBE": [-0.08, 0.22, 0.51]}, "log10_rate_constant_per_s": {"rev-vdW-DF2": [-16.3, -10.2, -5.9], "r²SCAN+rVV10": [-22.8, -15.5, -10.4], "optB88-vdW": [-14.2, -8.4, -4.4], "RPBE": [3.1, 5.8, 7.7], "range": [25.9, 21.3, 18.1], "range_without_RPBE": [8.6, 7.1, 6.0]}}, "in_rev-vdW-DF2": {"bonded": "C to 1 Pt (×5)", "bonds_to_the_slab_Å": {"C1–Pt(s)": [2.12], "C5–Pt(s)": [2.12], "C7–Pt(s)": [2.23], "C9–Pt(s)": [2.23], "C11–Pt(s)": [2.12]}, "own_bonds_Å": {"C1–C4": 1.45, "C4–C5": 1.47, "C5–C7": 1.49, "C7–C9": 1.43, "C4–C11": 1.47, "C9–C11": 1.49}, "bader_charge_e": 0.15, "bader_charges_e": {"C1": -0.04, "C4": -0.03, "C5": -0.06, "C7": -0.05, "C9": -0.05, "C11": -0.06}, "work_function_eV": {"clean": 5.95, "with_it": 4.82}, "d_band_centre_of_the_bonded_atoms_when_clean_eV": -2.18, "largest_move_of_a_slab_atom_Å": 0.21, "wavenumbers_cm-1": "85 138 144 323 328 364 374 478 593 614 653 757 762 800 823 850 886 896 938 955 989 993 1041 1159 1201 1266 1303 1325 1375 1431 2985 3051 3052 3063 3098 3108", "poses_and_their_eV_above_it_on_the_structures_mesh": [["C to 1 Pt (×5)", 0.0], ["C to 1 Pt (×6)", 0.05], ["C to 1 Pt (×6)", 0.17]], "structure_Å": "C1 0.00 0.00 2.22; H2 0.48 0.90 2.64; H3 -1.00 -0.20 2.64; C4 0.86 -1.16 2.14; C5 2.33 -1.14 2.09; H6 2.88 -0.34 2.59; C7 2.79 -2.55 2.20; H8 3.76 -2.81 2.62; C9 1.64 -3.40 2.20; H10 1.61 -4.41 2.62; C11 0.42 -2.56 2.09; H12 -0.50 -2.86 2.59; Pt(s) -0.29 0.38 0.16; Pt(s) 2.37 -0.69 0.02; Pt(s) 2.62 -3.53 0.20; Pt(s) -0.02 -2.48 0.02"}, "run_times": ["a search for a fragment's poses with the learned potential PET-MAD (88 atoms): 655 s on 16 vCPUs (AMD EPYC).", "relaxations with a learned potential, and not DFT (88 atoms): 14 s on one shared H100.", "rev-vdW-DF2 relaxation of a slab, 4 runs (76 to 88 atoms): 85 to 308 s each on 16 vCPUs (AMD EPYC, Intel Xeon).", "rev-vdW-DF2 single point on a slab, with a search for lower electronic states, 4 runs (76 to 88 atoms): 46 to 877 s each on 16 vCPUs (AMD EPYC, Intel Xeon).", "r²SCAN+rVV10 single point on a slab, with a search for lower electronic states, 2 runs (76 to 88 atoms): 208 to 408 s each on 16 vCPUs (AMD EPYC, Intel Xeon).", "optB88-vdW single point on a slab, with a search for lower electronic states, 2 runs (76 to 88 atoms): 71 to 103 s each on 16 vCPUs (AMD EPYC, Intel Xeon).", "RPBE single point on a slab, with a search for lower electronic states, 2 runs (76 to 88 atoms): 63 to 78 s each on 16 vCPUs (AMD EPYC).", "rev-vdW-DF2 force constants of an adsorbate by finite differences in the DFT code, 2 runs (88 atoms): 868 to 1,535 s each on 16 vCPUs (Intel Xeon)."]}